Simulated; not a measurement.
{"formula": "Na5Ho4Si4O16F", "space_group": "I-4", "property": "phonon spectrum", "method": {"name": "harmonic phonons by finite displacements in r²SCAN", "program": "Our DFT code for the forces and phonopy 4.13 for the interpolation, with our own scripts for the force constants and sums", "known_error": "In our tests of r²SCAN on insulators without moments, the highest optical frequency at Γ, without any longitudinal shift, was typically 1.3% from the measured one (91 crystals) and the entropy at 298 K 1.2% (62), with nine in ten within about 6 and 4%, but one soft polar mode was 30% too low."}, "notes": ["The force constants are from frozen waves at 4 distinct wavevectors, on a superlattice that is at least 10 Å across.", "The LO–TO splitting is from Born charges and ε∞ found by perturbation theory in our DFT code with r²SCAN.", "The optical frequencies at Γ are without the shift of the longitudinal modes.", "The sums over the modes are given whether or not the crystal survives to each temperature, and leave out anharmonicity and thermal expansion.", "The sums also lack the part of the 4f electrons that are held in the core.", "An instability between the calculated wavevectors could be missed, as could a weak one to a uniform strain.", "The Debye temperature is that of a Debye spectrum with the same mean frequency, and can lie far from the usual one, which rests on the sound waves.", "The dispersion's lines are in the reciprocal axes of the conventional cell, and run from Γ up to the wave that doubles the primitive cell. A point with * is interpolated, which is least sure for the lowest branches, and can make a real mode imaginary. At ζ = 0 the longitudinal modes have their shift for that direction.", "Wavevectors q are in the reciprocal axes of the conventional cell. After ≡ comes the shortest equivalent one.", "Our tests of these vibrations against measurement had no crystal with a partly filled 4f shell in the core.", "The remaining notes are on the crystal's structure and ground state.", "Ho is calculated as trivalent, with its 4f electrons held in the core, so their moment and levels are left out. Its PAW file is pslibrary's, regenerated with an added f projector that was set by agreement with VASP.", "The gap in r²SCAN is usually too narrow, but the 4f levels that are left out, above all Pr's and Tb's, can really lie inside a wide gap, and make the real one narrower still."], "structure": {"cell": {"a": 11.491, "c": 5.382}, "sites": [["Na", "2a", 0, 0, 0], ["Na", "8g", 0.0892, 0.3947, 0.4903], ["Ho", "8g", 0.1153, 0.8182, 0.4757], ["Si", "8g", 0.1041, 0.2469, 0.9886], ["O", "8g", 0.0333, 0.2063, 0.7412], ["O", "8g", 0.0489, 0.1852, 0.2331], ["O", "8g", 0.1102, 0.3878, 0.0169], ["O", "8g", 0.2036, 0.7629, 0.0693], ["F", "2b", 0, 0, 0.5]], "relaxed_in": "r²SCAN", "starting_structure": "a calculated one from the Materials Project"}, "values": {"has_imaginary_modes": false, "highest_frequency_cm-1": 1043, "optical_frequencies_at_gamma_cm-1": [87, 88, 88, 101, 104, 110, 112, 112, 116, 126, 130, 130, 149, 155, 157, 157, 157, 158, 173, 173, 178, 180, 180, 181, 183, 196, 201, 201, 214, 214, 220, 224, 232, 232, 232, 240, 240, 241, 245, 254, 274, 274, 277, 277, 279, 308, 309, 309, 321, 325, 325, 383, 387, 394, 394, 416, 421, 444, 444, 493, 497, 508, 508, 522, 524, 539, 539, 549, 570, 570, 572, 862, 864, 872, 872, 904, 904, 912, 914, 927, 935, 936, 936, 969, 969, 978, 981], "highest_longitudinal_frequency_at_gamma_cm-1": 1040, "frequencies_at_zone_boundary_cm-1": {"q = (1/2, 1/2, 0)": [51, 53, 73, 73, 83, 98, 99, 105, 106, 109, 115, 116, 121, 128, 135, 140, 145, 145, 156, 157, 165, 168, 171, 174, 181, 185, 185, 189, 190, 199, 202, 211, 213, 222, 229, 229, 234, 237, 239, 246, 253, 257, 264, 274, 277, 279, 289, 300, 303, 310, 311, 322, 336, 342, 380, 382, 395, 402, 416, 419, 439, 442, 492, 495, 515, 520, 523, 529, 542, 543, 564, 570, 572, 576, 862, 863, 874, 876, 902, 912, 914, 918, 929, 931, 937, 939, 968, 980, 993, 1013], "q = (0, 0, 1) ≡ (1, 0, 0)": [64, 71, 72, 72, 81, 91, 101, 101, 110, 114, 114, 114, 124, 142, 142, 142, 143, 149, 149, 155, 162, 169, 169, 174, 174, 181, 182, 190, 190, 204, 204, 208, 210, 216, 216, 218, 241, 246, 247, 247, 254, 270, 270, 270, 273, 283, 290, 301, 301, 302, 314, 316, 338, 338, 379, 389, 389, 408, 414, 414, 434, 440, 498, 498, 506, 517, 530, 530, 535, 543, 572, 572, 573, 576, 864, 864, 874, 874, 891, 912, 912, 918, 929, 929, 932, 939, 980, 980, 988, 1016], "q = (1/2, 0, 1/2)": [69, 83, 89, 94, 96, 103, 105, 112, 113, 116, 120, 125, 128, 137, 140, 143, 145, 151, 157, 160, 167, 172, 176, 181, 184, 186, 198, 201, 206, 210, 213, 221, 228, 229, 237, 240, 246, 249, 256, 260, 265, 273, 275, 280, 287, 291, 295, 298, 299, 306, 306, 309, 311, 317, 386, 389, 393, 399, 412, 423, 429, 440, 500, 501, 506, 508, 529, 537, 538, 546, 549, 558, 559, 569, 864, 865, 866, 867, 902, 905, 909, 912, 938, 939, 943, 949, 960, 986, 991, 1037]}, "dispersion_cm-1": {"(ζ, 0, 0)": {"ζ = 0": [0, 0, 0, 87, 88, 89, 101, 104, 110, 112, 113, 116, 126, 130, 130, 149, 155, 157, 157, 158, 158, 173, 178, 180, 180, 181, 183, 183, 196, 201, 205, 214, 218, 220, 224, 232, 232, 238, 240, 241, 245, 254, 256, 274, 274, 277, 279, 307, 308, 309, 321, 323, 325, 352, 383, 387, 394, 394, 416, 421, 444, 444, 493, 497, 508, 522, 524, 528, 539, 549, 563, 570, 572, 572, 862, 864, 872, 876, 904, 912, 914, 921, 927, 935, 936, 944, 969, 978, 981, 1018], "ζ = 1/2*": [42, 44, 77, 80, 83, 85, 96, 101, 110, 113, 114, 115, 126, 130, 137, 140, 147, 151, 154, 156, 164, 170, 173, 176, 178, 182, 185, 189, 191, 198, 203, 212, 213, 218, 224, 228, 236, 237, 245, 247, 255, 259, 262, 274, 277, 280, 284, 298, 304, 310, 311, 321, 333, 345, 379, 386, 392, 403, 415, 417, 438, 443, 496, 496, 508, 520, 526, 531, 540, 544, 567, 571, 573, 574, 862, 864, 873, 875, 898, 912, 913, 920, 928, 931, 934, 941, 973, 980, 986, 1017], "ζ = 1": [64, 71, 72, 72, 81, 91, 101, 101, 110, 114, 114, 114, 124, 142, 142, 142, 143, 149, 149, 155, 162, 169, 169, 174, 174, 181, 182, 190, 190, 204, 204, 208, 210, 216, 216, 218, 241, 246, 247, 247, 254, 270, 270, 270, 273, 283, 290, 301, 301, 302, 314, 316, 338, 338, 379, 389, 389, 408, 414, 414, 434, 440, 498, 498, 506, 517, 530, 530, 535, 543, 572, 572, 573, 576, 864, 864, 874, 874, 891, 912, 912, 918, 929, 929, 932, 939, 980, 980, 988, 1016]}, "(ζ, ζ, 0)": {"ζ = 0": [0, 0, 0, 87, 88, 89, 101, 104, 110, 112, 113, 116, 126, 130, 130, 149, 155, 157, 157, 158, 158, 173, 178, 180, 180, 181, 183, 183, 196, 201, 205, 214, 218, 220, 224, 232, 232, 238, 240, 241, 245, 254, 256, 274, 274, 277, 279, 307, 308, 309, 321, 323, 325, 352, 383, 387, 394, 394, 416, 421, 444, 444, 493, 497, 508, 522, 524, 528, 539, 549, 563, 570, 572, 572, 862, 864, 872, 876, 904, 912, 914, 921, 927, 935, 936, 944, 969, 978, 981, 1018], "ζ = 1/4*": [32, 32, 59, 82, 85, 88, 99, 102, 106, 112, 115, 117, 127, 130, 133, 145, 148, 151, 154, 159, 163, 170, 174, 179, 180, 182, 185, 188, 190, 201, 203, 212, 215, 223, 227, 229, 233, 235, 239, 244, 253, 257, 259, 272, 276, 277, 285, 302, 306, 309, 316, 323, 330, 348, 383, 383, 395, 399, 417, 419, 441, 443, 492, 496, 511, 521, 523, 529, 540, 547, 564, 570, 572, 574, 862, 864, 873, 876, 903, 912, 914, 919, 928, 933, 937, 941, 968, 980, 987, 1016], "ζ = 1/2": [51, 53, 73, 73, 83, 98, 99, 105, 106, 109, 115, 116, 121, 128, 135, 140, 145, 145, 156, 157, 165, 168, 171, 174, 181, 185, 185, 189, 190, 199, 202, 211, 213, 222, 229, 229, 234, 237, 239, 246, 253, 257, 264, 274, 277, 279, 289, 300, 303, 310, 311, 322, 336, 342, 380, 382, 395, 402, 416, 419, 439, 442, 492, 495, 515, 520, 523, 529, 542, 543, 564, 570, 572, 576, 862, 863, 874, 876, 902, 912, 914, 918, 929, 931, 937, 939, 968, 980, 993, 1013]}, "(0, 0, ζ)": {"ζ = 0": [0, 0, 0, 87, 88, 88, 104, 109, 110, 112, 112, 126, 126, 130, 130, 149, 155, 157, 157, 157, 158, 173, 173, 180, 180, 180, 181, 183, 201, 201, 214, 214, 220, 221, 229, 232, 232, 240, 240, 241, 245, 254, 257, 274, 277, 277, 278, 308, 309, 309, 320, 325, 325, 344, 384, 387, 394, 394, 416, 421, 444, 444, 497, 497, 508, 508, 522, 538, 539, 539, 549, 570, 570, 575, 862, 865, 872, 872, 904, 904, 912, 918, 927, 936, 936, 969, 969, 978, 981, 1040], "ζ = 1/2*": [81, 85, 85, 92, 100, 100, 104, 106, 115, 116, 116, 122, 133, 135, 135, 145, 149, 149, 156, 157, 169, 173, 173, 185, 185, 187, 195, 206, 206, 212, 218, 222, 228, 228, 237, 243, 243, 250, 252, 262, 265, 265, 277, 288, 288, 291, 295, 297, 297, 303, 308, 308, 311, 318, 385, 391, 391, 400, 413, 428, 428, 435, 502, 502, 504, 508, 529, 537, 537, 545, 551, 558, 558, 568, 864, 866, 866, 867, 902, 905, 905, 915, 938, 938, 942, 950, 964, 986, 986, 1040], "ζ = 1": [64, 71, 72, 72, 81, 91, 101, 101, 110, 114, 114, 114, 124, 142, 142, 142, 143, 149, 149, 155, 162, 169, 169, 174, 174, 181, 182, 190, 190, 204, 204, 208, 210, 216, 216, 218, 241, 246, 247, 247, 254, 270, 270, 270, 273, 283, 290, 301, 301, 302, 314, 316, 338, 338, 379, 389, 389, 408, 414, 414, 434, 440, 498, 498, 506, 517, 530, 530, 535, 543, 572, 572, 573, 576, 864, 864, 874, 874, 891, 912, 912, 918, 929, 929, 932, 939, 980, 980, 988, 1016]}}, "density_of_states": {"bin_width_cm-1": 100, "percent_of_modes": [6, 25, 22, 10, 7, 12, 0, 0, 5, 12, 1]}, "mean_frequency_cm-1": 390, "mean_frequency_by_element_cm-1": {"Na": 176, "Ho": 142, "Si": 603, "O": 473, "F": 269}, "debye_temperature_of_the_mean_frequency_K": 748, "widest_gap_cm-1": 285, "branch_groups": [{"branches": 54, "range_cm-1": [0, 352], "kinetic_energy_percent": {"O": 38, "Na": 27, "Ho": 22}}, {"branches": 8, "range_cm-1": [378, 444], "kinetic_energy_percent": {"O": 92}}, {"branches": 12, "range_cm-1": [492, 576], "kinetic_energy_percent": {"O": 76, "Si": 23}}, {"branches": 4, "range_cm-1": [861, 876], "kinetic_energy_percent": {"O": 94}}, {"branches": 4, "range_cm-1": [891, 921], "kinetic_energy_percent": {"O": 62, "Si": 38}}, {"branches": 7, "range_cm-1": [927, 996], "kinetic_energy_percent": {"O": 58, "Si": 41}}, {"branches": 1, "range_cm-1": [1013, 1043], "kinetic_energy_percent": {"O": 59, "Si": 40}}], "zero_point_energy_meV_per_atom": 72.5, "vibrational_free_energy_meV_per_atom": {"50 K": 72, "100 K": 71, "200 K": 61, "298 K": 44, "600 K": -43, "1000 K": -213}, "vibrational_entropy_J_per_K_mol_atoms": {"50 K": 1.3, "100 K": 5.1, "200 K": 13.3, "298 K": 20.0, "600 K": 34.5, "1000 K": 46.5}, "isochoric_heat_capacity_J_per_K_mol_atoms": {"50 K": 3.1, "100 K": 8.5, "200 K": 15.0, "298 K": 18.4, "600 K": 22.6, "1000 K": 24.0}, "isochoric_specific_heat_at_298_K_J_per_g_K": 0.475, "mean_on_site_force_constant_N_per_m": {"Na": 48, "Ho": 256, "Si": 764, "O": 281, "F": 90}, "rms_displacement_along_one_axis_at_298_K_Å": {"Na": 0.124, "Ho": 0.065, "Si": 0.064, "O": 0.087, "F": 0.099}, "rms_displacement_along_one_axis_at_0_K_Å": {"Na": 0.069, "Ho": 0.03, "Si": 0.04, "O": 0.057, "F": 0.062}, "rms_displacement_by_axis_at_298_K_Å": {"Na": {"c": 0.155, "perpendicular to c": 0.104}, "Ho": {"c": 0.068, "perpendicular to c": 0.064}, "Si": {"c": 0.06, "perpendicular to c": 0.066}, "O": {"c": 0.089, "perpendicular to c": 0.087}, "F": {"c": 0.113, "perpendicular to c": 0.092}}}, "ground_state": {"method": "r²SCAN", "program": "our DFT code", "energy_above_hull_meV_per_atom": 0, "magnetic_order_without_4f_moments": "none"}, "notes_on_the_results": {"notes": ["The zone's boundary is listed only where a wave doubles the cell. The softest mode there has 67% of its kinetic energy on Ho and 19% on O, and moves the atoms mostly along c. Na moves furthest."]}, "run_times": {"this_property": ["Our DFT code, r²SCAN single point, 47 runs (30 atoms, 24 k-points): 29 to 59 s each on 4 vCPUs (Intel Xeon), summing to 35 min.", "Our DFT code, r²SCAN single point, 159 runs (60 atoms, 12 k-points): 10 to 63 s each on 16 vCPUs, summing to 55 min.", "Our DFT code, r²SCAN DFPT permittivity and Born charges with their ground state (30 atoms, 24 k-points): 1.8 min on 16 vCPUs (AMD EPYC).", "phonopy, phonon spectrum and thermal properties from given force constants (30 atoms): 12 s on 4 vCPUs (AMD EPYC).", "phonopy, phonon density of states from given force constants (30 atoms): 5 s on 4 vCPUs (AMD EPYC).", "phonopy, phonon dispersion from given force constants (30 atoms): 2 s on 4 vCPUs (AMD EPYC).", "Together these used 17 vCPU-hours."]}}